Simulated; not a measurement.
{"formula": "ScMg8", "space_group": "I4/mmm", "property": "Bader charges", "method": {"name": "r²SCAN, with Bader's analysis of the density", "program": "our DFT code", "known_error": "In our tests on over 100 crystals, our DFT code's and VASP's mean charges of an element differed by 0.01 e in the median, and by about 0.3 e at most, in perchlorates, where our DFT code's match a calculation with all the electrons."}, "notes": ["Sites are numbered by element in the order of the structure's list, and are given only where an element's atoms differ by 0.05 e or more.", "A Bader charge is not an oxidation state: in a salt it's usually smaller, and in an alloy it also counts how the atoms share the space.", "Our own script averages the atoms' charges, and gives any maximum of the density on a bond between two like atoms of a non-metal or metalloid to those atoms.", "Electrons between the atoms, as in an electride, count as an atom's unless the density has a maximum there."], "caution": "The crystal's structure or ground state is in some doubt; see the notes after the results.", "structure": {"cell": {"a": 9.393, "c": 4.642}, "sites": [["Sc", "2a", 0, 0, 0], ["Mg", "8h", 0.3323, 0.3323, 0], ["Mg", "8i", 0.3347, 0, 0]], "relaxed_in": "r²SCAN", "starting_structure": "a calculated one from the Alexandria database"}, "values": {"mean_charges_e": {"Sc": 0.82, "Mg": -0.1}, "charges_of_unlike_sites_e": {"Mg1": 0.22, "Mg2": -0.42}, "mean_basin_volumes_Å3": {"Sc": 19.2, "Mg": 23.2}}, "ground_state": {"method": "r²SCAN", "program": "our DFT code", "energy_above_hull_meV_per_atom": 10, "magnetic_order": "none"}, "notes_on_the_results": {"notes": ["The remaining notes are on the crystal's structure and ground state.", "The crystal's relaxation moved far from the starting structure."]}, "run_times": {"this_property": ["Our DFT code, r²SCAN single point with Bader charges (9 atoms, 648 k-points): 22 s on 4 vCPUs (AMD EPYC)."]}}